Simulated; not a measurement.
{"formula": "YNbN2", "space_group": "P6_3/mmc", "property": "spin–orbit splittings at the band edges", "method": {"name": "r²SCAN with spin–orbit coupling", "program": "dft", "known_error": "In our tests on 11 semiconductors with no atom heavier than tellurium, r²SCAN's split-off energies were typically 5% under the measured ones (in Carrier and Wei, arXiv:cond-mat/0403409), while its gaps are usually too narrow, and its spin splittings have had only one test against measurement (Sakano et al., arXiv:1205.3005)."}, "notes": ["The bands, and so the gap, were made self-consistent with spin–orbit coupling, with no atom moved.", "The crystal has an inversion, which with time reversal keeps every level twofold, so no band's spins are split."], "caution": "The crystal's structure or ground state is in some doubt; see the notes after the results.", "values": {"r²SCAN_gap_without_the_coupling_eV": 0.07, "r²SCAN_gap_with_the_coupling_eV": 0.07, "valence_top_at": "Γ", "conduction_bottom_at": "M", "valence_spin_splitting_meV": 0, "valence_spin_splitting_coefficient_α_eV_Å": 0, "conduction_spin_splitting_meV": 0, "conduction_spin_splitting_coefficient_α_eV_Å": 0}, "structure": {"cell": {"a": 3.188, "c": 11.062}, "sites": [["Y", "2a", 0, 0, 0], ["Nb", "2c", "1/3", "2/3", 0.25], ["N", "4f", "1/3", "2/3", 0.632]], "relaxed_in": "r²SCAN", "starting_structure": "a calculated one, made by putting other elements into a structure from the Materials Project or the Crystallography Open Database and relaxing it with the learned potential PET-OMat"}, "ground_state": {"method": "r²SCAN", "program": "dft", "energy_above_hull_meV_per_atom": 0, "magnetic_order": "none"}, "notes_on_the_results": {"notes": ["Without the coupling, neither edge is a threefold level that lies clear of the other bands, so no split-off energy is given.", "The remaining notes are on the crystal's structure and ground state.", "In r²SCAN, a gap as narrow as this crystal's is often half the real one, or less."]}, "run_times": {"this_property": ["r²SCAN+SOC single point with band energies (8 atoms, 363 k-points, with a search for the band edges over many further k-points): 7 s on 16 vCPUs (AMD EPYC)."]}}